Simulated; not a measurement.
{"formula": "ScZr3Pd12", "space_group": "P4/mmm", "property": "plasma frequency and Fermi velocity", "method": {"name": "r²SCAN", "program": "The DFT code and BoltzTraP2 26.3.1", "known_error": "In our tests on 28 metals, its plasma frequencies missed the measured ones by 13% in the median and were mostly too high, most of all in the magnets Fe and FeSn, at 1.7 and 2.6 times the measured."}, "notes": ["BoltzTraP2 interpolated the bands from 1309 irreducible k-points. The sums over the Fermi surface are at 300 K, without spin–orbit coupling. The plasma frequency is Drude's, unscreened. All electrons are taken to have one mean free path λ, which isn't calculated. Correlations that make electrons heavier are left out."], "values": {"plasma_frequency_eV": 3.08, "rms_fermi_velocity_1e5_m_per_s": 8.15, "resistivity_times_mean_free_path_1e-16_ohm_m2": 43.5, "lowest_plasma_frequency_eV": 2.56, "highest_plasma_frequency_eV": 3.32, "resistivity_times_mean_free_path_along_best_axis_1e-16_ohm_m2": 38.8, "resistivity_times_mean_free_path_along_worst_axis_1e-16_ohm_m2": 57.4}, "structure": {"cell": {"a": 3.99, "c": 15.966}, "sites": [["Sc", "1a", 0, 0, 0], ["Zr", "1b", 0, 0, 0.5], ["Zr", "2g", 0, 0, 0.2464], ["Pd", "1c", 0.5, 0.5, 0], ["Pd", "1d", 0.5, 0.5, 0.5], ["Pd", "2h", 0.5, 0.5, 0.2508], ["Pd", "4i", 0, 0.5, 0.1255], ["Pd", "4i", 0, 0.5, 0.3752]], "relaxed_in": "r²SCAN", "starting_structure": "a calculated one from the Alexandria database"}, "ground_state": {"method": "r²SCAN", "program": "dft", "energy_above_hull_meV_per_atom": 0, "magnetic_order": "none"}, "notes_on_the_results": {"notes": ["The plasma frequency is 3.32 eV in the ab plane and 2.56 along c, with a root mean square of 3.08. On their own k-mesh, these sums have 0.087 states per eV and atom at the Fermi level.", "The resistivity times λ is 38.8 × 10⁻¹⁶ Ω m² in the ab plane and 57.4 along c, with a harmonic mean of 43.5."]}, "run_times": {"this_property": ["r²SCAN single point with band energies, 11 runs (16 atoms, 196 k-points): from 9 s (bands at 40 k-points) to 62 s (bands at 320 k-points) on 16 vCPUs, summing to 7.2 min.", "BoltzTraP2, band interpolation and Boltzmann transport, 5 runs (16 atoms): from 5 s (4 bands, 207 irreducible k-points) to 16 s (4 bands, 1,309 irreducible k-points) on 4 vCPUs (AMD EPYC), summing to 44 s.", "Together these used 2.0 vCPU-hours."]}}